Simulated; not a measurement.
{"formula": "CsY(SeO4)2", "space_group": "P-3m1", "property": "point defect", "of": {"defect": "Y vacancy"}, "method": {"name": "r²SCAN supercell at one k-point, searched from several starting structures in PBEsol, corrected for its size, and set against HSE06's band edges", "program": "VASP 6.6.1, with our DFT code for the band edges and the permittivity, and pydefect 0.10.1 for the correction"}, "notes": ["Charges from +1 to −3 were calculated, in a supercell of 48 atoms whose images lie 10.3 Å apart. There, at one mean-value k-point, away from Γ, VASP relaxed nine defect structures with PBEsol, and then, with r²SCAN, the best at each charge that the defect held. A relaxation stops, often at its first step in the second functional, once it is predicted to gain under 4 meV more in the first or 8 meV in the second, and that gain is counted. One that runs out of steps may have up to 50 meV left. The size correction (after Kumagai and Oba) uses a static permittivity of 5.4 to 6.9 by axis.", "The remaining notes are on the crystal's structure and ground state.", "The gap in r²SCAN is typically 20 to 30% too narrow, by our tests."], "caution": "Some of these results are doubtful; see the notes after them.", "structure": {"cell": {"a": 5.701, "c": 8.629}, "sites": [["Cs", "1a", 0, 0, 0], ["Y", "1b", 0, 0, 0.5], ["Se", "2d", "1/3", "2/3", 0.2735], ["O", "2d", "1/3", "2/3", 0.0866], ["O", "6i", 0.1773, 0.8227, 0.3408]], "relaxed_in": "r²SCAN", "starting_structure": "a calculated one from the Open Quantum Materials Database"}, "values": {"stable_charges": null, "transition_levels": null, "formation_energy_with_fermi_level_at_valence_band_top_eV": null, "formation_energy_with_fermi_level_in_mid_gap_eV": null}, "ground_state": {"method": "r²SCAN", "program": "our DFT code", "energy_above_hull_meV_per_atom": 9, "magnetic_order": "none"}, "notes_on_the_results": {"notes": ["The perfect crystal gains by a distortion that a defect or a carrier set off in another calculation, so it is probably unstable at 0 K, and these numbers are for the undistorted form.", "The band edges are HSE06's, by our DFT code, 6.2 eV apart. Aligned by the mean electrostatic potential, HSE06's valence-band top lies 0.85 eV below r²SCAN's, and its conduction-band bottom 0.44 eV above r²SCAN's, whose gap is 4.86 eV with the supercell's settings. Unless it is said below, a deep level stays put while those edges move, so its depth changes by that edge's shift.", "The defect's levels aren't settled, since at a charge of −1 the whole cell rearranged. Started from the same rearrangement, the perfect supercell gains nothing that matters in PBEsol, so the rearrangement is the defect's own, and reaches too far for this cell.", "The study goes on without counting those runs of the defect, so none of the numbers below is settled. That leaves no calculated state at a charge of −1, though one there may be stable. It may lie far lower, so any formation energy below may be far too high, and any charge beyond those that were calculated is a guess. As the Fermi level rises through the gap, the defect's charge goes from 0 to −1, then −2, then −3. (0/−1) isn't settled: at a charge of 0, a further hole may well be held like the one before it, but this method can't show by how much. (−1/−2) isn't settled: at a charge of −1, a state that holds its hole may be missing. (−2/−3) lies 2.73 eV above the valence-band top and 3.43 eV below the conduction-band bottom. It isn't known whether the defect can turn positive. But one of the defect's orbitals is on the border between those that move with their band edge and those that don't, which leaves its deepest level (between 1.88 and 2.73 eV from the nearer band edge) and its level (−2/−3) unsettled.", "At a charge of −3, its 6 nearest O (at first 2.23 Å away) move by 0.1 to 0.3 Å outwards. At a charge of −2, with one unpaired electron, its 6 nearest O (at first 2.23 Å away) move by 0.1 to 0.4 Å outwards.", "Formation energy, not settled: 3.65 eV with the Fermi level in mid-gap (9.66 eV or less at the valence-band top and −5.58 eV at the conduction-band bottom), with a chemical potential, counted from the element at 0 K, of −10.48 eV for Y, in equilibrium with solid Cs₂SeO₄ from the Materials Project, solid SeO₂ from the Materials Project and solid Y₂(SeO₃)₃ (structure by analogy). By these energies the crystal can't form from O₂ at 1000 K and 1 bar (−1.10 eV for O), so the growth that needs the least of that gas is taken, whether or not it is the best. Under the conditions that favour it least, it costs 1.26 eV more. Where the energy is below zero, the defect would form until it had moved the Fermi level.", "At a charge of −2 the defect can capture an electron from the conduction-band bottom, which frees 3.43 eV. Its luminescence isn't settled, since its level (−2/−3) turns on whether one of its orbitals moves with a band edge, which is in doubt, so these numbers are only for information. The atoms then move, by 2.7 amu^½ Å in mass-weighted distance, and give 0.57 eV to phonons, so the emission peaks at 2.85 eV. Of that relaxation, 0.47 eV is the correction for the cell's size, mostly for the ions' polarisation beyond it. The motion and its forces are only those within the cell. By the forces that set off that motion, the phonons' mean energy is 75 meV, and so the Huang–Rhys factor is 7.7. That makes the band 0.49 eV wide at half its height in the cold, and 0.52 eV at 300 K. The two states' parabolas cross 3.6 eV up, which is the classical barrier to capture without light. Any error in HSE06's gap passes into these energies.", "At a charge of +1 and −1 at least one starting structure didn't settle, or rearranged the whole cell, and is left out. At a charge of −1 or above, the vacancy's holes can bond the anions around it in many ways. So further starting structures brought those anions together, or moved one towards the empty site. The most promising new structures, if any, were also relaxed in r²SCAN, and count where it finds them clearly lower. A still lower one isn't ruled out. Not every starting structure settled in the search for a distortion that traps a hole at a charge of −3, so a lower state at a charge of −2 may have been missed.", "These further numbers aren't settled. A state at a charge of −1 isn't counted, since the whole cell rearranged. If it is counted, then by r²SCAN's own states, at −1, −2 and −3, (−1/−2) lies 2.28 eV above the valence-band top. At a charge of −2 the search for a trapped hole found one that is bound by 3.67 eV, but without the hole that structure relaxes in PBEsol to 0.26 eV below the counted one at −3. The distortion that traps the hole costs 1.66 eV, so that its light would peak at 0.83 eV.", "The remaining notes are on the crystal's structure and ground state.", "The crystal lies 9 meV per atom above another structure of this formula, one from Alexandria in space group P-3."], "on_the_method": {"known_error": "This sort of defect wasn't checked systematically, but donors' levels deeper than 0.1 eV were 0.4 eV from measured ones on average, and anion vacancies' 0.6 eV; formation energies were 0.5 eV off for Schottky and Frenkel pairs, nearly all in halides, and a like calculation of neutral oxygen vacancies was 0.8 eV off."}}, "run_times": {"this_property": ["Our DFT code, r²SCAN single point (12 atoms, 48 k-points): 8 s on 4 vCPUs (Intel Xeon).", "Our DFT code, HSE06 single point with band energies (12 atoms, 36 k-points, bands at 2 k-points): 37 s on 16 vCPUs (Intel Xeon).", "Our DFT code, r²SCAN single point with band energies (12 atoms, 100 k-points, bands at 4 k-points): 11 s on 4 vCPUs (Intel Xeon).", "Our DFT code, r²SCAN DFPT Γ-point phonons, permittivity and Born charges with their ground state (12 atoms, 48 k-points, further k-points of its own for the field's response): 26 s on 16 vCPUs (Intel Xeon).", "pydefect, finite-size charge corrections, 22 runs: 1 to 4 s each on 4 vCPUs, summing to 58 s.", "Its runs, timed or not, include those on the perfect crystal, and any on an element, but not those behind its hull of competing phases."]}}